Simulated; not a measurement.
{"property": "XPS core-level shifts at a defect", "host": "4H-SiC", "formula": "SiC", "space_group": "P6_3mc", "defect": "Be on a site of Si next to Cl on a site of C", "symbol": "Be_Si–Cl_C(-1)", "charge": -1, "series": ["Core-level shifts of Be in 4H-SiC", "Core-level shifts of Cl in 4H-SiC", "Core-level shifts of the host's atoms around a guest on a site of Si next to Cl on a site of C in 4H-SiC"], "method": "Every value is calculated by DFT, and not measured, in the plane-wave PAW program VASP 6.6.1. The cell has 160 sites, on a lattice from r²SCAN in our DFT code, with one mean-value k-point, a cutoff of 410 eV and the PAW files Be_GW, C, Cl_GW and Si_GW. The start is the lowest state of this charge in an earlier search of many sites, shapes and spins, in r²SCAN and HSE06. Its relaxation is in the meta-GGA r²SCAN, as a closed shell. That state's bonds, charges and core levels are used to choose at most three atoms, within 5.5 Å of the defect. On that structure, r²SCAN, the screened hybrid HSE06 and the GGA PBEsol give each one's binding energy as the difference of two total energies (ΔSCF), without and with a whole core hole. Its electron leaves the cell, the valence electrons relax, and the atoms and the other core electrons are held. The hole has no spin, and there is no spin–orbit coupling. Such an energy holds a constant of the PAW file, so only its shift is given, from a reference in the same supercell. Our own code aligns each cell with the perfect one by its far atoms' core levels, and takes out the potential of a charged defect's images, as Kumagai and Oba's point charges (Phys. Rev. B 89, 195205) in the crystal's calculated static permittivity. Bader charges are from critic2, with the smooth valence density summed in the whole density's basins, so they can differ from all-electron ones. The warm-ups start from neutral atoms' density, which in a charged cell draws a harmless warning from VASP's mixer (BRMIX).", "definitions": "A positive shift is to a higher binding energy. It's that between two peaks of one sample, with one Fermi level, in the limit of few defects. A defect that moves the Fermi level also moves all the peaks together, which isn't counted. A charged defect's own potential is counted, with no screening by free carriers or by a nearby defect of the other sign. The initial-state part is from the Kohn–Sham core level in the ground state, and the screening part is the rest, which is negative where the electrons screen the hole better than at the reference. The final state is the one that an SCF with a closed shell reached, and there are no satellites, widths or intensities. Few atoms lie beside a dilute defect, so a shift doesn't show that its peak could be seen. A small v is a vacancy.", "lab_check": "This method missed its lab check, whose mark was a mean miss of 25%. On 36 shifts of a host's atom with one or two known bonds changed, r²SCAN's mean miss was 0.63 eV, or 56% of the measured shifts' mean size (59% in HSE06 and 52% in PBEsol). Of the 34 that were measured at 0.3 eV or more, it gave 33 the right sign and 1 almost no shift, but it gave the smaller shift of Si–H in silicon the wrong sign. All are lines of O, C, Si, Ge or As, so no metal's line was checked, and none was measured at a lone defect in a bulk crystal. They are of the same bond at a surface, at an interface or in a film, where its strain, screening and charge differ. Our shift was too large in 13 of the 14 where our defect was charged (mostly O–H), and too small in 15 of the 22 where it was neutral. On 6 shifts between two forms of a guest, mostly in heavily doped or implanted samples, r²SCAN's mean miss was 2.55 eV (89%), with every sign right. Most of that miss is from two shifts in SiO₂ between forms of opposite charge, which it made about 2.5 times too large.", "known_error": "In our tests in r²SCAN, a cell about twice as large moved 35 shifts at 16 charged defects by a mean 0.02 eV (1.5% of their mean size) and at most 0.08, and 12 shifts at 6 neutral ones by a mean 0.04 eV (6%) and at most 0.15, at a deep defect in silicon. A cutoff of 600 eV with harder PAW files for the light elements moved 20 shifts by a mean 0.01 eV (0.7%). Like atoms' core levels in the perfect cells differ by up to 0.04 eV, and mostly by under 0.01, so a shift of under 0.1 eV means little. Searching 61 defects again, with three times the random moves, found a lower state at 7 of their 183 stable charges (4%).", "notes": ["For Be 1s, r²SCAN's initial-state shifts are rough, and so are its screening parts. The whole shifts aren't affected.", "In our tests on a few gas molecules, the frozen core of this PAW file for Si made Si 2p shifts about 10% larger than all-electron ΔSCF's in PySCF with bonds to F or Cl, and about 20% with bonds to O."], "lines": [{"line": "Be 1s", "atom": "Be1", "which": "the defect's own Be", "neighbours_in_r²SCAN": "3 C at 1.81 Å and 1 Cl at 2.22 Å", "Bader_charge_in_r²SCAN_e": 1.64, "against": "the line of Be_Si(-2) in the same crystal", "shift_eV": {"r²SCAN": 1.17, "HSE06": 1.18, "PBEsol": 1.09}, "agreement_between_methods": "The three methods agree on the sign. They span 0.09 eV, or 8% of their mean size.", "alignment_and_images_included_in_r²SCAN_eV": 0.46, "reference_sites_in_r²SCAN": [{"neighbours": "4 C at 1.90 to 1.91 Å", "Bader_charge_e": 1.64}]}, {"line": "Cl 2p", "atom": "Cl2", "which": "the defect's own Cl", "neighbours_in_r²SCAN": "3 Si at 2.20 to 2.64 Å and 1 Be at 2.22 Å", "Bader_charge_in_r²SCAN_e": -0.91, "against": "the line of Cl_C(+3) in the same crystal", "shift_eV": {"r²SCAN": -2.3, "HSE06": -2.32, "PBEsol": -2.22}, "agreement_between_methods": "The three methods agree on the sign. They span 0.10 eV, or 4% of their mean size.", "parts_in_r²SCAN_eV": {"initial_state": -2.44, "screening": 0.14}, "alignment_and_images_included_in_r²SCAN_eV": -1.35, "reference_sites_in_r²SCAN": [{"neighbours": "4 Si at 2.28 to 2.38 Å", "Bader_charge_e": -0.92}]}, {"line": "Si 2p", "atom": "Si8", "which": "the Si whose bonds the defect changes most, or one of several such, which is on or near a site of its own, 2.6 Å from the nearest part of the defect", "neighbours_in_r²SCAN": "3 C at 1.85 Å and 3 Si at 2.47 to 2.49 Å", "Bader_charge_in_r²SCAN_e": 1.9, "against": "the line of Si on the same kind of site in the perfect crystal", "shift_eV": {"r²SCAN": -1.46, "HSE06": -1.53, "PBEsol": -1.3}, "shift_from_the_mean_line_of_all_its_sites_eV": {"r²SCAN": -1.48, "HSE06": -1.55, "PBEsol": -1.32}, "agreement_between_methods": "The three methods agree on the sign. They span 0.23 eV, or 16% of their mean size.", "parts_in_r²SCAN_eV": {"initial_state": -1.0, "screening": -0.46}, "alignment_and_images_included_in_r²SCAN_eV": -0.27, "reference_sites_in_r²SCAN": [{"is_this_atom's": true, "share": 0.5, "neighbours": "4 C at 1.88 to 1.89 Å", "Bader_charge_e": 2.74, "shift_from_the_mean_eV": -0.02}, {"share": 0.5, "neighbours": "4 C at 1.89 to 1.90 Å", "Bader_charge_e": 2.73, "shift_from_the_mean_eV": 0.02}]}], "structure_in_r²SCAN": {"shape": "One Be lies 0.40 Å from a 4-fold site of Si, with 3 C at 1.81 Å and 1 Cl at 2.22 Å. One Cl lies on a 4-fold site of C, with 3 Si at 2.20 to 2.64 Å and 1 Be at 2.22 Å. Those two atoms are 2.22 Å apart. Of the host's other atoms, these have drawn together: Si–Si from 3.08 to 2.47 Å, Si–Si from 3.08 to 2.48 Å and Si–Si from 3.08 to 2.49 Å. The site of Si that holds Be is of kind 1 of 2, which has 4 C at 1.88 to 1.89 Å in the perfect crystal. The site of C that holds Cl is of kind 1 of 2, which has 4 Si at 1.88 to 1.90 Å in the perfect crystal.", "largest_force_eV_per_Å": 0.01, "triplet_above_the_closed_shell_at_this_structure_and_k_point_eV": 0.9, "nearest_and_most_shifted_atoms": {"columns": "atom, x, y and z (Å from the defect's middle), Bader charge (e), and initial-state shift (eV; Be 1s, C 1s, Cl 2p and Si 2p) from its own site in the perfect crystal, or for one of the defect's own atoms from its reference", "rows": ["Be1 -0.907 -0.523 0.371 +1.64 +0.92", "Cl2 0.908 0.523 -0.371 -0.91 -2.44", "C3 -2.150 0.548 -0.384 -2.76 -1.09", "C4 -0.602 -2.138 -0.384 -2.77 -1.07", "C5 -0.605 -0.346 2.145 -2.77 -1.08", "Si6 0.945 0.551 -2.568 +2.72 +0.68", "Si7 2.735 -0.481 0.341 +2.72 +0.64", "Si8 0.950 3.018 0.497 +1.90 -1.00", "Si9 -2.115 -2.998 0.230 +2.74 -0.50", "Si10 -2.116 -1.214 2.757 +2.73 -0.49", "Si11 -3.659 -0.322 0.230 +2.74 -0.51", "Si12 0.911 -2.989 0.240 +2.74 -0.39", "Si13 -2.126 2.291 0.233 +2.75 -0.57", "Si14 0.910 -1.214 2.746 +2.73 -0.39", "Si15 -0.594 -2.116 -2.239 +2.72 -0.37", "Si16 -0.594 1.407 2.746 +2.74 -0.57"]}, "references": {"Be_Si(-2)": "One Be lies on a 4-fold site of Si, with 4 C at 1.90 to 1.91 Å. The site of Si that holds Be is of kind 2 of 2, which has 4 C at 1.89 to 1.90 Å in the perfect crystal.", "Cl_C(+3)": "One Cl lies on a 4-fold site of C, with 4 Si at 2.28 to 2.38 Å. The site of C that holds Cl is of kind 2 of 2, which has 4 Si at 1.89 Å in the perfect crystal."}, "primitive_cell_Å": ["3.0779 0.0000 0.0000", "-1.5390 2.6655 0.0000", "0.0000 0.0000 10.0772"], "supercell_matrix": [[0, 4, 0], [2, -1, -1], [-5, -2, 0]], "nearest_image_Å": 12.3}, "run_times": ["r²SCAN relaxation in VASP, with core levels and a triplet's single point, 3 runs (160 atoms): 345 to 433 s each on 16 vCPUs (AMD EPYC).", "r²SCAN relaxation of the perfect cell in VASP, with core levels and Bader charges (160 atoms): 369 s on 16 vCPUs (AMD EPYC).", "r²SCAN single point in VASP, and its Bader charges in critic2, 4 runs (160 atoms): 214 to 294 s each on 16 vCPUs (AMD EPYC, Intel Xeon).", "r²SCAN single points without a core hole and with each, in VASP, from a semilocal warm-up, 5 runs (160 atoms): 379 to 752 s each on 16 vCPUs (AMD EPYC).", "HSE06 single point without a core hole, in VASP, from a semilocal warm-up, 4 runs (160 atoms): 393 to 722 s each on 16 vCPUs (AMD EPYC).", "HSE06 single point with a core hole, in VASP, from a semilocal warm-up, 9 runs (160 atoms): 361 to 755 s each on 16 vCPUs (AMD EPYC, Intel Xeon).", "PBEsol single points without a core hole and with each, in VASP, from a semilocal warm-up, 5 runs (160 atoms): 153 to 345 s each on 16 vCPUs (AMD EPYC, Intel Xeon).", "PBEsol single point without a core hole, in VASP, from a semilocal warm-up (160 atoms): 72 s on 16 vCPUs (AMD EPYC)."]}